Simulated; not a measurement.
{"material": "amorphous Hf₅₈Y₃₃Si₉ oxynitride with 22% N", "nominal_atomic_percent": {"Hf": 21.86, "N": 13.71, "O": 48.6, "Si": 3.39, "Y": 12.44}, "how_its_cells_were_made": "The learned potential PET-MAD-S 1.6 cooled 6 melts of about 100 atoms (starting temperature 4300 to 4500 K) at 95 to 99 K/ps, with its pressure corrected to DFT's, to 45% of their starting temperature, and then to 300 K in a few ps. VASP, in r²SCAN+rVV10 without spin, then relaxed each glass's atoms and volume at 0 K. Springs kept the hot anions from pairing. So fast a quench leaves more disorder than a real glass has, and the composition may really crystallise or unmix.", "cell": "Number 1 of 6. One cell's values scatter about the glass's.", "atoms_in_the_cell": {"Hf": 22, "N": 14, "O": 49, "Si": 4, "Y": 12}, "structure": {"method": "A learned potential's quench, last relaxed in r²SCAN+rVV10 by our DFT code.", "cubic_cell_side_angstrom": 10.931, "positions_angstrom": {"Hf": [[1.0, 5.39, 4.26], [4.27, 3.49, 0.26], [8.43, 6.85, 6.96], [1.6, 2.93, 9.76], [6.64, 3.79, 8.97], [0.5, 8.57, 5.49], [0.99, 5.16, 1.15], [8.4, 1.63, 6.64], [1.83, 9.81, 10.21], [5.81, 9.24, 2.92], [6.49, 1.87, 3.18], [1.12, 2.08, 1.91], [6.49, 4.64, 5.82], [9.66, 7.65, 0.21], [5.26, 6.94, 7.87], [8.05, 9.75, 8.99], [3.79, 0.54, 1.66], [3.55, 7.23, 5.32], [3.44, 6.45, 10.49], [0.29, 0.17, 7.8], [0.9, 2.04, 5.21], [3.41, 4.22, 7.29]], "N": [[5.08, 1.64, 4.7], [7.76, 9.24, 3.5], [6.98, 5.56, 7.75], [10.75, 9.89, 9.76], [5.52, 3.15, 7.11], [1.66, 6.59, 5.94], [2.46, 6.94, 1.53], [1.69, 3.89, 2.75], [4.67, 5.59, 6.12], [2.77, 1.95, 0.39], [5.13, 7.59, 9.85], [2.48, 4.64, 10.77], [10.11, 9.22, 1.42], [10.44, 1.75, 6.6]], "O": [[6.61, 0.65, 6.92], [4.2, 8.24, 6.89], [10.84, 1.98, 9.17], [4.72, 5.52, 1.42], [3.18, 5.65, 3.82], [8.01, 1.04, 4.63], [8.53, 0.06, 10.6], [7.94, 6.07, 5.14], [0.3, 7.31, 3.76], [9.37, 8.22, 5.71], [0.67, 9.0, 7.42], [5.66, 2.34, 10.17], [2.56, 1.33, 3.3], [0.08, 6.33, 10.69], [2.54, 3.28, 5.7], [2.12, 0.31, 8.89], [5.39, 9.56, 4.89], [1.81, 10.54, 1.12], [1.55, 0.33, 6.08], [9.02, 10.63, 7.47], [10.69, 1.9, 3.53], [7.12, 8.38, 7.45], [10.41, 0.93, 1.07], [7.8, 4.36, 10.55], [4.83, 2.6, 2.03], [0.03, 9.97, 4.07], [3.43, 2.89, 8.85], [8.36, 3.53, 6.0], [6.65, 3.83, 3.9], [0.17, 3.37, 0.47], [2.4, 8.83, 4.67], [5.18, 4.94, 9.94], [8.24, 2.26, 2.14], [4.75, 7.41, 3.31], [10.28, 5.2, 2.88], [1.35, 4.28, 8.13], [6.16, 10.13, 9.5], [8.42, 6.77, 1.43], [4.11, 0.74, 6.98], [5.82, 0.24, 2.12], [8.28, 2.62, 8.52], [2.23, 7.93, 9.79], [4.07, 10.13, 10.79], [8.3, 7.92, 9.74], [10.9, 4.06, 5.31], [3.37, 5.99, 8.42], [10.03, 6.06, 7.75], [6.13, 8.64, 0.95], [3.69, 9.84, 2.77]], "Si": [[5.34, 1.61, 6.36], [5.37, 9.11, 10.53], [3.78, 6.41, 2.47], [10.04, 10.48, 0.25]], "Y": [[9.01, 2.43, 10.85], [1.51, 8.93, 2.59], [8.98, 7.35, 3.53], [9.08, 3.63, 3.81], [6.7, 6.28, 0.19], [1.17, 6.77, 8.15], [3.51, 10.72, 5.03], [9.36, 10.92, 3.04], [7.37, 9.75, 5.64], [3.72, 3.39, 3.83], [4.37, 0.86, 9.1], [10.2, 3.85, 7.55]]}}, "density": {"method": "The volume that VASP's r²SCAN+rVV10 gave after the learned potential's quench.", "known_error": "It was 4% from the measured density (root mean square) in 45 oxide glasses and dense films.", "g_per_cm3": 7.74}, "thermal_conductivity": {"method": "Calculated by the harmonic theory of Allen and Feldman, in r²SCAN+rVV10 without spin, by our plane-wave PAW DFT code. That relaxed the cell's atoms again at its volume, to 0.003 eV/Å, and found its force constants by perturbation theory, at 500 eV and Γ. They were interpolated to 4×4×4 wavevectors, with the long-ranged forces of the Born charges. A mode's diffusivity sums its couplings to the others by the heat flux, and we gave that sum's delta function a Gaussian's standard deviation of 1.1 meV, which is four spacings of the lower half of the modes. The modes have Bose–Einstein statistics, and the structure is frozen at every temperature. Anharmonicity, the long free paths of sound waves, any electrons' heat and a film's interfaces are left out.", "known_error": "It usually reads low, and it failed its check on films. For about 55 bulk oxide glasses at room temperature, it gave a median 0.8 of the measured value, and 0.65 to 1.1 for eight in ten. About a quarter of those were measured as diffusivities, which we multiplied by our own heat capacities. For 19 oxide and nitride films the median was 0.8 too, but that range was 0.5 to 1.6, and it predicted the changes between one laboratory's films no better than assuming none. In–Zn and In–Ga–Zn oxides read 0.45 to 0.75, and no oxide of Hf or Zr could be checked. Other temperatures are nearly unchecked, and the cold values can be much lower still, as Si₃N₄'s was at 100 K.", "at_300_k_w_per_m_k": 0.768, "along_x_y_and_z_at_300_k_w_per_m_k": [0.787, 0.736, 0.781], "by_temperature_w_per_m_k": {"100 K": 0.388, "150 K": 0.531, "200 K": 0.637, "250 K": 0.714, "300 K": 0.768, "400 K": 0.836, "500 K": 0.873, "600 K": 0.896}}, "dielectric_response": {"method": "Perturbation theory in r²SCAN+rVV10 by our DFT code, on a shifted 2×2×2 mesh, with the ions' part from the harmonic modes at Γ. One soft mode can dominate that part in a cell.", "known_error": "These weren't themselves checked against measurements. In 356 oxide cells both constants were a median 2% above those of a method in VASP, whose static constant erred by about 25% against measured oxides. That one was 1.6 to 1.8 times too high for five of nine films with much La or Zr, and only 0.4 to 0.6 of the four highest measured constants, those of Nb₂O₅, SrTa₂O₆, LaLuO₃ and a bismuth borate.", "electronic_dielectric_constant": 4.62, "static_dielectric_constant": 20.8, "mean_born_charges_e": {"Hf": 4.74, "N": -2.97, "O": -2.49, "Si": 3.21, "Y": 3.9}}, "run_times": ["r²SCAN+rVV10 relaxation, perturbation theory with a field and Allen–Feldman sums in our DFT code (101 atoms): 719 s on 16 vCPUs (AMD EPYC)."]}